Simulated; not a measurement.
{"formula": "Mn2Ti3S8", "space_group": "C2/m", "property": "altermagnetism and spin splitting", "method": {"name": "r²SCAN", "program": "dft", "known_error": "Its classing of a given order agreed with a second analysis for all 137 antiferromagnets in our tests, so it is as sure as the calculated order and structure."}, "notes": ["The remaining notes are on the crystal's structure and ground state.", "r²SCAN can choose the wrong magnetic order, or give one to a crystal that really has none."], "caution": "The crystal's structure or ground state is in some doubt; see the notes after the results.", "structure": {"cell": {"a": 11.615, "b": 7.004, "c": 6.104, "beta": 93.97}, "sites": [["Mn", "4i", 0.2757, 0, 0.9514], ["Ti", "2a", 0, 0, 0], ["Ti", "4h", 0, 0.2544, 0.5], ["S", "4i", 0.117, 0, 0.3425], ["S", "4i", 0.3835, 0, 0.631], ["S", "8j", 0.1235, 0.2396, 0.8445]], "relaxed_in": "r²SCAN", "starting_structure": "a calculated one from the Alexandria database"}, "values": {"is_altermagnet": false, "largest_spin_moment_within_a_sphere_μB": 4.06}, "ground_state": {"method": "r²SCAN", "program": "dft", "energy_above_hull_meV_per_atom": 39, "magnetic_order": "antiferromagnetic"}, "notes_on_the_results": {"notes": ["In the calculated order, spins are parallel out to 3.61 Å, and opposed in all of the Mn–Mn pairs at 5.20 Å and in none at 6.10 Å. The real crystal's pattern can be another.", "It isn't an altermagnet, since a translation takes one spin's atoms to the other's, which makes the two spins' bands the same at every k-point. None of the orders that were searched is one.", "The remaining notes are on the crystal's structure and ground state.", "Calculated moments can open a gap as narrow as this crystal's in one that is really a metal, as r²SCAN's do in TaSe₂, though a real gap may also be wider."]}}